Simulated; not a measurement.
{"formula": "C17H16O5", "space_group": "P-1", "property": "effective masses", "method": {"name": "r²SCAN+rVV10 without spin–orbit coupling or phonons, as the bare bands' conductivity masses, averaged over each edge's carriers at 300 K", "program": "The DFT code and BoltzTraP2 26.3.1"}, "notes": ["A carrier's mass is the harmonic mean over directions.", "The distance to the next band is the least at one k-point, among the states within 0.1 eV of the edge.", "A density-of-states mass gives the effective density of states at 300 K, and can lie under the conductivity mass where a band isn't parabolic.", "Values are capped at 50 mₑ. A heavier mass is only rough, and the interpolation's noise can make it far too light.", "Coordinates of k are in the reciprocal axes of the conventional cell."], "caution": "Some of these results are doubtful; see the notes after them.", "structure": {"cell": {"a": 7.408, "b": 7.778, "c": 13.381, "alpha": 81.07, "beta": 88.71, "gamma": 63.7}, "sites": [["C", "2i", 0.1732, 0.2325, 0.4953], ["C", "2i", 0.1654, 0.3113, 0.7635], ["C", "2i", 0.2199, 0.1807, 0.9543], ["C", "2i", 0.244, 0.0394, 0.1322], ["C", "2i", 0.206, 0.2112, 0.6728], ["C", "2i", 0.2337, 0.0255, 0.0333], ["C", "2i", 0.2306, 0.1606, 0.8531], ["C", "2i", 0.2652, 0.8924, 0.218], ["C", "2i", 0.2648, 0.7147, 0.2099], ["C", "2i", 0.2927, 0.9279, 0.3149], ["C", "2i", 0.2434, 0.7422, 0.6727], ["C", "2i", 0.2696, 0.4707, 0.9408], ["C", "2i", 0.2747, 0.0167, 0.7033], ["C", "2i", 0.2907, 0.5789, 0.2954], ["C", "2i", 0.318, 0.7921, 0.4006], ["C", "2i", 0.3015, -0.0261, 0.8158], ["C", "2i", 0.3161, 0.6173, 0.391], ["H", "2i", 0.0854, 0.1502, 0.5059], ["H", "2i", 0.0806, 0.8232, 0.6762], ["H", "2i", 0.1077, 0.3507, 0.4319], ["H", "2i", 0.2418, 0.1716, 0.1504], ["H", "2i", 0.1469, 0.6018, 0.9013], ["H", "2i", 0.2425, 0.6832, 0.1363], ["H", "2i", 0.2944, 0.0647, 0.3213], ["H", "2i", 0.2404, 0.897, 0.0085], ["H", "2i", 0.2908, 0.4425, 0.2873], ["H", "2i", 0.3826, 0.4009, 0.8878], ["H", "2i", 0.3394, 0.8225, 0.4747], ["H", "2i", 0.33, 0.1365, 0.4834], ["H", "2i", 0.3093, 0.6523, 0.7451], ["H", "2i", 0.2787, 0.6526, 0.6135], ["H", "2i", 0.3348, 0.5108, 0.4578], ["H", "2i", 0.3392, 0.5025, 1.0016], ["O", "2i", 0.0768, 0.4883, 0.7567], ["O", "2i", 0.1928, 0.3408, 0.9894], ["O", "2i", 0.1639, 0.3227, 0.5827], ["O", "2i", 0.3288, 0.8776, 0.6447], ["O", "2i", 0.3793, 0.8085, 0.864]], "relaxed_in": "r²SCAN+rVV10", "starting_structure": "a measured one from the Crystallography Open Database"}, "values": {"electron_mass_mₑ": 42, "electron_masses_by_direction_mₑ": {"at 30° from b": 28, "at 12° from [1−1−1]": 39, "at 14° from the normal to the bc plane": "over 50"}, "electron_density_of_states_mass_mₑ": 14, "effective_density_of_conduction_states_at_300_K_per_cm3": 1.4e+21, "conduction_bottom_at": "zone-boundary point k = (0.5, 0, −0.5)", "distance_to_the_next_conduction_band_eV": 0.2, "hole_mass_mₑ": 22, "hole_masses_by_direction_mₑ": {"at 8° from [110]": 15, "at 19° from the normal to the ab plane": 22, "at 18° from [1−10]": 48}, "hole_density_of_states_mass_mₑ": 9.5, "effective_density_of_valence_states_at_300_K_per_cm3": 7.4e+20, "valence_top_at": "zone-boundary point k = (0, 0, 0.5)", "distance_to_the_next_valence_band_eV": 0.17}, "ground_state": {"method": "r²SCAN+rVV10", "program": "dft", "energy_above_hull_meV_per_atom": 275, "magnetic_order": "none"}, "notes_on_the_results": {"notes": ["Electrons, whose edge lies at the zone-boundary point k = (0.5, 0, −0.5): 27.7 mₑ at 30° from b, 39.3 at 12° from [1−1−1] and 100 at 14° from the normal to the bc plane, with a harmonic mean of 41.9. Their density-of-states mass, with all bands and valleys, is 14.3 mₑ. At the edge's own wavevector, the next band lies 0.41 eV higher. Among the states within 0.1 eV of the edge, that vertical distance falls to about 0.20 eV.", "HSE06 puts the conduction bottom at zone-boundary point k = (0.5, 0, 0), so the electrons' masses may differ from these.", "The remaining notes are on the crystal's structure and ground state.", "The crystal's relaxation moved far from the starting structure.", "Its volume ends 9% smaller than in the measured structure from which it began. The calculation leaves out thermal and zero-point expansion.", "In our tests on crystals of molecules, so narrow a gap in r²SCAN+rVV10 was typically 25 to 40% narrower than HSE06's, which may itself be too narrow."], "on_the_method": {"known_error": "We have no test on crystals of molecules or on bands as narrow as its electrons' and holes', whose masses depend strongly on the functional, and whose real carriers often hop as small polarons."}}, "run_times": {"this_property": ["r²SCAN+rVV10 single point with band energies, 4 runs (76 atoms, 18 k-points): from 29 s (bands at 46 k-points) to 2.4 min (bands at 320 k-points) on 16 vCPUs (Intel Xeon), summing to 5.0 min.", "BoltzTraP2, band interpolation and Boltzmann transport (76 atoms, 6 bands, 169 irreducible k-points): 4 s on 4 vCPUs (Intel Xeon).", "Together these used 81 vCPU-minutes."]}}